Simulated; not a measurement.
{"formula": "Pt2Te3S", "space_group": "C2/m", "property": "Bader charges", "method": {"name": "r²SCAN+rVV10, with Bader's analysis of the density", "program": "our DFT code", "known_error": "In our tests on over 100 crystals, our DFT code's and VASP's mean charges of an element differed by 0.01 e in the median, and by about 0.3 e at most, in perchlorates, where our DFT code's match a calculation with all the electrons."}, "notes": ["Sites are numbered by element in the order of the structure's list, and are given only where an element's atoms differ by 0.05 e or more.", "A Bader charge is not an oxidation state: in a salt it's usually smaller, and in an alloy it also counts how the atoms share the space.", "Our own script averages the atoms' charges, and gives any maximum of the density on a bond between two like atoms of a non-metal or metalloid to those atoms.", "Electrons between the atoms, as in an electride, count as an atom's unless the density has a maximum there.", "The values leave out spin–orbit coupling."], "values": {"mean_charges_e": {"Pt": -0.2, "Te": 0.26, "S": -0.39}, "charges_of_unlike_sites_e": {"Pt1": -0.13, "Pt2": -0.26, "Te1": 0.21, "Te2": 0.27, "Te3": 0.31}, "mean_basin_volumes_Å3": {"Pt": 19.4, "Te": 30.6, "S": 25.8}}, "structure": {"cell": {"a": 16.14, "b": 3.861, "c": 13.281, "beta": 130.89}, "sites": [["Pt", "4i", 0.2406, 0, 0.1218], ["Pt", "4i", 0.2598, 0, 0.6356], ["Te", "4i", 0.1156, 0, 0.1879], ["Te", "4i", 0.3646, 0, 0.5425], ["Te", "4i", 0.3669, 0, 0.0577], ["S", "4i", 0.1666, 0, 0.723]], "relaxed_in": "r²SCAN+rVV10", "starting_structure": "a calculated one from the Alexandria database"}, "ground_state": {"method": "r²SCAN+rVV10", "program": "our DFT code", "energy_above_hull_meV_per_atom": 69, "magnetic_order": "none"}, "notes_on_the_results": {"notes": ["The remaining notes are on the crystal's structure and ground state.", "Spin–orbit coupling takes the ground state's density of states at the Fermi level from 0.20 to 0.25 per eV per atom."]}, "run_times": {"this_property": ["Our DFT code, r²SCAN+rVV10 single point with Bader charges (12 atoms, 300 k-points): 24 s on 16 vCPUs (AMD EPYC)."]}}